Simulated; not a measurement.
{"formula": "Sm2OSeF2", "space_group": "P6_3/m", "property": "elastic stiffness", "method": {"name": "r²SCAN, from the stresses under strains of about 1% with the atoms relaxed, at 0 K", "program": "our DFT code", "known_error": "In our tests of r²SCAN on semiconductors and insulators without moments, the bulk modulus was typically 6% from the measured one (167 crystals), and the shear modulus 4%, mostly too high (57)."}, "notes": ["The constants are the independent ones, in Voigt's notation, with x along a and y in the plane of a and b.", "The first three moduli are a polycrystal's, as Hill's means of Reuss's and Voigt's bounds, and they give the sound speeds and the Debye temperature. The hydrostatic bulk modulus is a single crystal's, in the limit of zero pressure. The minimum conductivity is Cahill's estimate of what vibrations alone would carry in the same solid fully disordered, at high temperature, and isn't the crystal's.", "An elastically stable crystal can still have unstable vibrations.", "With 4f held in the core, any softening from those electrons' order or their response to a strain is left out. In our tests on 19 such crystals of trivalent lanthanides, eight of them elements, the bulk modulus was typically 4% from the measured one.", "The remaining notes are on the crystal's structure and ground state.", "Sm is calculated as trivalent, with its 4f electrons held in the core, so their moment and levels are left out. Its PAW file is pslibrary's, regenerated with an added f projector that was set by agreement with VASP.", "Sm's empty 4f level may really lie below the conduction band, and narrow the gap.", "The gap in r²SCAN is usually too narrow, unless a real 4f level lies inside it."], "values": {"bulk_modulus_GPa": 94.1, "shear_modulus_GPa": 51.1, "young_modulus_GPa": 130, "poisson_ratio": 0.27, "elastically_stable": true, "elastic_constants_GPa": {"C11": 150, "C12": 58.0, "C13": 59.9, "C33": 199, "C44": 52.3}, "density_g_per_cm3": 7.04, "hydrostatic_bulk_modulus_GPa": 93.4, "bulk_modulus_bounds_GPa": [93.4, 94.9], "shear_modulus_bounds_GPa": [50.8, 51.5], "universal_anisotropy_index": 0.08, "bulk_over_shear_modulus": 1.84, "young_moduli_along_x_y_z_GPa": [120, 120, 164], "linear_compressibilities_along_x_y_z_per_TPa": [4.07, 4.07, 2.58], "longitudinal_sound_speed_km_per_s": 4.8, "transverse_sound_speed_km_per_s": 2.7, "mean_sound_speed_km_per_s": 3.0, "debye_temperature_K": 347, "minimum_lattice_thermal_conductivity_W_per_m_K": 0.86}, "structure": {"cell": {"a": 13.617, "c": 3.822}, "sites": [["Sm", "6h", 0.0553, 0.2888, 0.25], ["Sm", "6h", 0.1183, 0.6035, 0.25], ["O", "6h", 0.4269, 0.0147, 0.25], ["Se", "6h", 0.4865, 0.2812, 0.25], ["F", "6h", 0.0669, 0.7522, 0.25], ["F", "6h", 0.2088, 0.1072, 0.25]], "relaxed_in": "r²SCAN", "starting_structure": "a calculated one from the Materials Project"}, "ground_state": {"method": "r²SCAN", "program": "our DFT code", "energy_above_hull_meV_per_atom": 0, "magnetic_order_without_4f_moments": "none"}, "run_times": {"this_property": ["Our DFT code, r²SCAN relaxation in a fixed cell for the elastic constants, 5 runs (36 atoms, 72 k-points): from 40 s (3 steps) to 1.8 min (5 steps) on 16 vCPUs (AMD EPYC), summing to 5.9 min."]}}